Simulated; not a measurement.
{"formula": "RbBaRhF6", "space_group": "F-43m", "property": "effective masses", "method": {"name": "r²SCAN without spin–orbit coupling or phonons, as the bare bands' conductivity masses, averaged over each edge's carriers at 300 K", "program": "The DFT code and BoltzTraP2 26.3.1"}, "notes": ["The distance to the next band is the least at one k-point, among the states within 0.1 eV of the edge.", "Spin–orbit coupling splits a degenerate valence top, and in our tests on nine cubic crystals made the holes' density-of-states mass 1.8 times lighter.", "The remaining notes are on the crystal's structure and ground state.", "In our tests on compounds of Rh, Ir, Pd, Pt or Au with oxygen or a halogen, the gap in r²SCAN was typically 30 to 50% narrower than HSE06's, which may itself be too wide."], "caution": "Some of these results are doubtful; see the notes after them.", "values": {"electron_mass_mₑ": 2.5, "electron_density_of_states_mass_mₑ": 4.7, "effective_density_of_conduction_states_at_300_K_per_cm3": 2.5e+20, "conduction_bottom_at": "X", "distance_to_the_next_conduction_band_eV": 0.32, "hole_mass_mₑ": 10, "hole_density_of_states_mass_mₑ": 30, "effective_density_of_valence_states_at_300_K_per_cm3": 4.1e+21, "valence_top_at": "X", "distance_to_the_next_valence_band_eV": 0.0}, "structure": {"cell": {"a": 8.251}, "sites": [["Rb", "4a", 0, 0, 0], ["Ba", "4b", 0.5, 0.5, 0.5], ["Rh", "4c", 0.25, 0.25, 0.25], ["F", "24g", 0.0107, 0.25, 0.25]], "relaxed_in": "r²SCAN", "starting_structure": "a calculated one, made by putting other elements into a structure from the Materials Project or the Crystallography Open Database and relaxing it with the learned potential PET-OMat"}, "ground_state": {"method": "r²SCAN", "program": "dft", "energy_above_hull_meV_per_atom": 0, "magnetic_order": "none"}, "notes_on_the_results": {"notes": ["Two bands meet at the valence top, to within 5 meV."], "on_the_method": {"known_error": "We have no test on bands as narrow as its holes', whose masses depend strongly on the functional, and whose real carriers often hop as small polarons."}}, "run_times": {"this_property": ["r²SCAN single point with band energies, 4 runs (9 atoms, 4×4×4 k-mesh): from 8 s (bands at 1 k-point) to 30 s (bands at 80 k-points) on 4 vCPUs (Intel Xeon), summing to 60 s.", "r²SCAN single point with band energies, 2 runs (9 atoms, 4×4×4 k-mesh, bands at 320 k-points): 20 to 21 s each on 16 vCPUs (Intel Xeon).", "BoltzTraP2, band interpolation and Boltzmann transport (9 atoms, 5 bands, 116 irreducible k-points): 6 s on 4 vCPUs (Intel Xeon).", "Together these used 15 vCPU-minutes."]}}